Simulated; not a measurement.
{"formula": "SrPtAl3", "space_group": "Pnma", "property": "relaxed structure and formation energy", "method": {"name": "r²SCAN", "program": "dft", "known_error": "On alloys and other crystals with few anions or none in our tests, it missed measured formation enthalpies by 0.05 eV per atom and volumes by 1.5% on average. Its competing phases and elements may have used any of our builds. Put on one zero, their energies agreed within 0.13 meV per atom in nine of ten, but about one magnetic run in fifty ended in another state."}, "notes": ["A learned potential took the relaxation's first steps, and DFT finished it. No distortion of lower symmetry was looked for, except any that an order of spins or orbitals brings, so the crystal may be unstable against one.", "The values with spin–orbit coupling rest on a further run, with no atom moved. All the others leave it out.", "The hull is built from a list of measured and predicted phases of these elements, in the same method. Most of those were relaxed by a learned potential and then loosely by DFT, which in a few left the potential's cell as it was.", "In our tests the cohesive energies of 22 transition metals missed by 0.4 eV per atom on average, and a compound carries its elements' errors in proportion.", "The states at the Fermi level are averaged over about 0.1 eV.", "A label such as Al1 counts that element's sites, in the structure's order.", "The formation energy is relative to fcc Sr (ferromagnetic in r²SCAN, unlike the real metal; the moments lower that metal by about 8 meV per Sr atom), fcc Pt and fcc Al."], "values": {"formation_energy_eV_per_atom": -0.718, "energy_above_hull_meV_per_atom": 76, "cohesive_energy_eV_per_atom": 4.37, "band_gap_eV": 0.0, "states_at_fermi_level_per_eV_per_atom": 0.33, "unenhanced_sommerfeld_coefficient_mJ_per_K2_per_mol_of_atoms": 0.77, "density_g_per_cm3": 5.9, "volume_Å3_per_atom": 20.45, "magnetic_order": "none", "formation_energy_with_spin_orbit_eV_per_atom": -0.714, "band_gap_with_spin_orbit_eV": 0.0, "states_at_fermi_level_with_spin_orbit_per_eV_per_atom": 0.33, "dimensions_of_bonding": 3, "is_polar": false, "nearest_neighbours_Å": {"Pt–Al": 2.44, "Sr–Al": 3.21}, "neighbours": {"Sr": "11 Al at 3.21 to 3.85 Å, 2 Pt at 3.27 Å and 2 Sr at 3.74 Å", "Pt": "7 Al at 2.44 to 2.63 Å and 2 Sr at 3.27 Å", "Al1": "3 Pt (1 at 2.60 and 2 at 2.62 Å), 6 Al at 2.74 to 3.09 Å and 3 Sr (2 at 3.21 and 1 at 3.32 Å) [distorted cuboctahedron]", "Al2": "2 Pt at 2.63 Å, 6 Al at 2.74 to 3.10 Å and 4 Sr (2 at 3.27, 1 at 3.52 and 1 at 3.85 Å)", "Al3": "2 Pt at 2.44 and 2.49 Å (164° apart), 6 Al (2 at 2.97, 2 at 3.09 and 2 at 3.10 Å) and 4 Sr (3 at 3.45 and 1 at 3.51 Å) [distorted cuboctahedron]"}, "lowest_mixture_of_other_formulas": [{"formula": "Sr2Pt3Al8", "space_group": "P4_2/nmc", "share_of_atoms": 0.8, "formation_energy_eV_per_atom": -0.875, "structure_is_from": "OQMD"}, {"formula": "Sr4Al5", "space_group": "P6_3/mmc", "share_of_atoms": 0.139, "formation_energy_eV_per_atom": -0.282, "structure_is_by_analogy": true}, {"formula": "SrPtAl2", "space_group": "Cmcm", "share_of_atoms": 0.061, "formation_energy_eV_per_atom": -0.888, "structure_is_by_analogy": true}], "energy_above_that_mixture_meV_per_atom": 76}, "structure": {"cell": {"a": 8.434, "b": 4.283, "c": 11.324}, "sites": [["Sr", "4c", 0.181, 0.25, 0.0097], ["Pt", "4c", 0.1082, 0.25, 0.3583], ["Al", "4c", 0.0544, 0.25, 0.5844], ["Al", "4c", 0.3529, 0.25, 0.7261], ["Al", "4c", 0.3812, 0.25, 0.275]], "relaxed_in": "r²SCAN", "before_relaxation": {"source": "a calculated one from the Alexandria database", "space_group": "Pnma", "cell": {"a": 8.456, "b": 4.291, "c": 11.412}, "sites": [["Sr", "4c", 0.1819, 0.25, 0.0108], ["Pt", "4c", 0.1072, 0.25, 0.3585], ["Al", "4c", 0.0554, 0.25, 0.5841], ["Al", "4c", 0.3541, 0.25, 0.725], ["Al", "4c", 0.3827, 0.25, 0.2783]]}}, "notes_on_the_results": {"notes": ["Another structure of this formula, one from OQMD in space group I4mm, lies 10 meV per atom below the crystal. That structure has a formation energy of −0.728 eV per atom and 20.8 Å³ per atom, and is listed with 5 atoms in its primitive cell. On its own mesh of k-points, that structure's gap is zero in r²SCAN.", "No moments survive from a start with parallel spins."]}, "run_times": {"relaxation_and_ground_state": ["The learned potential PET-MAD, first guess at the structure, which DFT may not use (20 atoms): 12 s on 4 vCPUs (AMD EPYC).", "r²SCAN single point, 2 runs (20 atoms): 26 s (96 k-points, light settings) and 49 s (30 k-points, spin-polarised) on 4 vCPUs (Intel Xeon).", "r²SCAN single point, 2 runs (20 atoms): 8 s (240 k-points) and 10 s (96 k-points, spin-polarised, light settings) on 16 vCPUs (AMD EPYC).", "r²SCAN relaxation (20 atoms, 108 k-points, 6 steps): 30 s on 16 vCPUs (Intel Xeon).", "r²SCAN single point with band energies (20 atoms, 120 k-points, bands at 135 k-points): 19 s on 16 vCPUs (Intel Xeon).", "r²SCAN single point with density of states (20 atoms, 48 k-points, 384-point k-mesh for the density of states): 10 s on 16 vCPUs (AMD EPYC).", "r²SCAN+SOC single point with density of states (20 atoms, 48 k-points, 384-point k-mesh for the density of states): 81 s on 16 vCPUs (Intel Xeon).", "Together these used 48 vCPU-minutes."]}}